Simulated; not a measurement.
{"series": "O on Si's site in different crystals", "what_changes": "the host, in order of its band gap", "about": "These values are gathered from the members' own records, and the series may have further members that aren't given here. A pair of members is compared in the methods that have both. The methods disagree on it if two put it in opposite orders, each by more than any stated margin, and it's otherwise too close to tell if one is within that margin. Signs are counted likewise. A percentage is null where the mean size is within the margin. Agreement between methods doesn't show that they're right.", "quantities": [{"quantity": "formation energy from the elements at 0 K, with the Fermi level in mid-gap, in eV", "methods_and_checks": ["The guest comes from its element at 0 K, and any atom that it replaces returns to its own, so no compound limits their chemical potentials. The Fermi level is in the middle of HSE06's gap, and each method has its own lowest charge there. The elements have r²SCAN's structures and magnetic orders in each method, but for weak moments and moves worth under 0.05 eV, and any change that r²SCAN found in a larger supercell is added in each. Unless it's noted otherwise, the r²SCAN and rev-vdW-DF2 values are VASP's, shifted by our DFT code's difference from it on single points in r²SCAN. The HSE06 value comes from the same code and supercells as its levels, with no dispersion forces. The rev-vdW-DF2 value comes from single points in VASP on r²SCAN's structures and spins, at each charge within 0.5 eV of the lowest in r²SCAN. HSE06's and rev-vdW-DF2's formation energies haven't been checked against measurements."], "members": [{"member": "RuSi (P2_13)", "r²SCAN": 1.47, "HSE06": 2.4, "rev-vdW-DF2": 1.25}, {"member": "Si (Fd-3m)", "r²SCAN": -0.46, "HSE06": -0.1, "rev-vdW-DF2": -0.78}], "agreement": {"margin": 0.1, "all methods": {"on_each_member's_sign": {"agree": 1, "disagree": 0, "too_close_to_tell": 1}, "on_each_pair's_order": {"agree": 1, "disagree": 0}}, "HSE06 against r²SCAN": {"on_each_member's_sign": {"agree": 1, "disagree": 0, "too_close_to_tell": 1}, "on_each_pair's_order": {"agree": 1, "disagree": 0}, "mean_difference": 0.645, "mean_absolute_difference_as_percent_of_the_mean_size": 66.8, "mean_absolute_difference_in_changes_between_members_as_percent_of_their_mean_size": 29.5}, "rev-vdW-DF2 against r²SCAN": {"on_each_member's_sign": {"agree": 2, "disagree": 0}, "on_each_pair's_order": {"agree": 1, "disagree": 0}, "mean_difference": -0.27, "mean_absolute_difference_as_percent_of_the_mean_size": 28.0, "mean_absolute_difference_in_changes_between_members_as_percent_of_their_mean_size": 5.2}}}]}